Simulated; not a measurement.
{"formula": "Ag3MgF7", "space_group": "C2/m", "property": "electronic permittivity and Born charges", "method": {"name": "HSE06 perturbation theory, with the ions held, on the structure from r²SCAN, in its magnetic order and averaged over that order's domains", "program": "dft", "known_error": "In our tests of HSE06 on 15 magnetic insulators, beside four in which it gave no value or didn't finish, the electronic permittivity was typically 6% from the measured one, and no crystal's mean error was much over 10%, except in two compounds of Eu, whose values were 20 and 51% too high, but no tested crystal had a moment on a 4d or 5d metal."}, "notes": ["The indices and the reflectance, at normal incidence, hold well below the gap and above the vibrations, and the polarisability is by Clausius and Mossotti's relation. A single permittivity is a mean over directions, and the single index and the reflectance follow from the mean electronic permittivity. The principal indices are listed lowest first, and the birefringence is their spread.", "Tensors have x along a and y in the plane of a and b, and a Born tensor is that of the atom at its site's listed position, with a row for each direction of the field. An element's sites are numbered in the structure's order.", "The structure's stability wasn't tested in HSE06.", "The remaining notes are on the crystal's structure and ground state.", "r²SCAN can choose the wrong magnetic order, or give one to a crystal that really has none."], "caution": "Some of these results are doubtful; see the notes after them.", "structure": {"cell": {"a": 7.498, "b": 7.769, "c": 5.498, "beta": 113.63}, "sites": [["Ag", "2a", 0, 0, 0], ["Ag", "4h", 0, 0.2765, 0.5], ["Mg", "2b", 0, 0.5, 0], ["F", "2c", 0, 0, 0.5], ["F", "4i", 0.3342, 0, 0.2029], ["F", "8j", 0.1381, 0.3042, 0.2402]], "relaxed_in": "r²SCAN", "starting_structure": "a calculated one from the Alexandria database"}, "values": {"electronic_permittivity": 3.21, "refractive_index": 1.79, "principal_refractive_indices": [1.674, 1.809, 1.885], "birefringence": 0.21, "reflectance_below_the_gap": 0.08, "electronic_polarisability_Å3_per_formula_unit": 14.9, "electronic_permittivity_tensor": [[3.04, 0, -0.23], [0, 3.55, 0], [-0.23, 0, 3.04]], "born_charges_e": [{"site": "Ag1", "mean": 1.36, "tensor": [[1.32, 0, 0.13], [0, 1.23, 0], [0.32, 0, 1.53]]}, {"site": "Ag2", "mean": 2.51, "tensor": [[2.49, 0, -0.3], [0, 2.78, 0], [-0.55, 0, 2.26]]}, {"site": "Mg", "mean": 2.2, "tensor": [[1.58, 0, -0.57], [0, 2.39, 0], [-0.15, 0, 2.63]]}, {"site": "F1", "mean": -1.41, "tensor": [[-0.7, 0, 0.03], [0, -2.52, 0], [0.08, 0, -1.01]]}, {"site": "F2", "mean": -1.29, "tensor": [[-1.07, 0, -0.22], [0, -1.39, 0], [-0.16, 0, -1.41]]}, {"site": "F3", "mean": -1.15, "tensor": [[-1.26, -0.01, 0.36], [-0.31, -0.97, 0.2], [0.29, 0.18, -1.21]]}]}, "ground_state": {"method": "r²SCAN", "program": "dft", "energy_above_hull_meV_per_atom": 74, "magnetic_order": "antiferromagnetic"}, "notes_on_the_results": {"notes": ["Where the gap without exact exchange is narrow or closed, as it is here, HSE06's electronic permittivity can be far off.", "The remaining notes are on the crystal's structure and ground state.", "The crystal's relaxation began in space group Cm with 11 atoms in the primitive cell, and ended within 0.03 Å of the higher symmetry of space group C2/m.", "Started from a learned potential's guess instead, DFT relaxes the crystal into another form, with space group P-1 and 13.52 Å³ per atom, which is 5 meV per atom lower, and which the energy above the hull doesn't count.", "Without a U, the gap in r²SCAN of a compound with moments on an open d shell can be several times too narrow."]}, "run_times": {"this_property": ["HSE06 single point (11 atoms, 60 k-points, spin-polarised): 44 s on 16 vCPUs (Intel Xeon).", "HSE06 DFPT permittivity and Born charges with their ground state (11 atoms, 60 k-points, further k-points of its own for the field's response, spin-polarised): 12 min on 32 vCPUs (Intel Xeon).", "Together these used 6.6 vCPU-hours."]}}